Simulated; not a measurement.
{"series": "Capture at the levels of Os_Ga in zinc-blende GaP", "what_changes": "the charge", "about": "These values are gathered from the members' own records, and the series may have further members that aren't given here. A pair of members is compared in the methods that have both. The methods disagree on it if two put it in opposite orders, each by more than any stated margin, and it's otherwise too close to tell if one is within that margin. Signs are counted likewise. A percentage is null where the mean size is within the margin. Agreement between methods doesn't show that they're right.", "quantities": [{"quantity": "the level above the valence band, in eV", "methods_and_checks": ["DFT, in supercells of 120 to 224 sites, with the screened hybrid HSE06, r²SCAN with 1/ε∞ of exact exchange (DD-r²SCAN), the middle-range hybrid HISS and plain r²SCAN. Each has its own band edges and its own curves, along the line between the two charges' minima. A small v is a vacancy. HSE06's levels passed their lab check, missing 55 measured ones, mostly in Si, Ge and GaN, by 0.13 eV on average (10% of the gap), while HISS's and r²SCAN's failed it. HSE06's differences within a host missed by 0.14 eV, nearly their own mean size, its only three in oxides were about 0.4 eV too shallow, and no gate oxide or silicon nitride was checked."], "members": [{"member": "(+1/0)", "HSE06": 0.98, "HISS": 1.08, "r²SCAN": 0.78}, {"member": "(0/-1)", "note": "Its own record has further notes.", "HSE06": 1.52, "DD-r²SCAN": 1.54, "HISS": 1.68, "r²SCAN": 1.29}, {"member": "(-1/-2)", "note": "Its own record has further notes.", "HSE06": 1.97, "DD-r²SCAN": 1.98, "HISS": 2.2, "r²SCAN": 1.69}]}, {"quantity": "the mean of the two charges' relaxation energies, in eV", "methods_and_checks": ["DFT, in supercells of 120 to 224 sites, with the screened hybrid HSE06, r²SCAN with 1/ε∞ of exact exchange (DD-r²SCAN), the middle-range hybrid HISS and plain r²SCAN. Each has its own band edges and its own curves, along the line between the two charges' minima. A small v is a vacancy. These missed their lab check: 20 in HSE06, mostly in GaN, were too large by 0.17 eV on average (53% of their mean), as an offset and not a factor, though changes within a host were good to 28%."], "members": [{"member": "(+1/0)", "HSE06": 0.2, "DD-r²SCAN": 0.19, "HISS": 0.21, "r²SCAN": 0.17}, {"member": "(0/-1)", "note": "Its own record has further notes.", "HSE06": 0.18, "DD-r²SCAN": 0.17, "HISS": 0.19, "r²SCAN": 0.16}, {"member": "(-1/-2)", "note": "Its own record has further notes.", "HSE06": 0.16, "DD-r²SCAN": 0.15, "HISS": 0.17, "r²SCAN": 0.14}], "agreement": {"margin": 0.03, "all methods": {"on_each_member's_sign": {"agree": 3, "disagree": 0}, "on_each_pair's_order": {"agree": 0, "disagree": 0, "too_close_to_tell": 3}}, "DD-r²SCAN against HSE06": {"on_each_member's_sign": {"agree": 3, "disagree": 0}, "on_each_pair's_order": {"disagree": 0}, "mean_difference": -0.01, "mean_absolute_difference_as_percent_of_the_mean_size": 5.6, "mean_absolute_difference_in_changes_between_members_as_percent_of_their_mean_size": null}, "HISS against HSE06": {"on_each_member's_sign": {"agree": 3, "disagree": 0}, "on_each_pair's_order": {"disagree": 0}, "mean_difference": 0.01, "mean_absolute_difference_as_percent_of_the_mean_size": 5.6, "mean_absolute_difference_in_changes_between_members_as_percent_of_their_mean_size": null}, "r²SCAN against HSE06": {"on_each_member's_sign": {"agree": 3, "disagree": 0}, "on_each_pair's_order": {"agree": 0, "disagree": 0, "too_close_to_tell": 3}, "mean_difference": -0.0233, "mean_absolute_difference_as_percent_of_the_mean_size": 13.0, "mean_absolute_difference_in_changes_between_members_as_percent_of_their_mean_size": null}}}, {"quantity": "the classical barrier to capturing an electron, in eV, where the level is in the gap and the curves give one under 2.5", "methods_and_checks": ["DFT, in supercells of 120 to 224 sites, with the screened hybrid HSE06, r²SCAN with 1/ε∞ of exact exchange (DD-r²SCAN), the middle-range hybrid HISS and plain r²SCAN. Each has its own band edges and its own curves, along the line between the two charges' minima. A small v is a vacancy. These missed their lab check: half of 16 in HSE06 were 0.12 to 2.3 eV where the measured activation energy is under 0.09, so a high one doesn't show that the real capture is slow."], "members": [{"member": "(+1/0)", "note": "HSE06's, DD-r²SCAN's, HISS's and r²SCAN's rest on an extended curve."}, {"member": "(0/-1)", "note": "Its own record has further notes. HSE06's, DD-r²SCAN's, HISS's and r²SCAN's rest on an extended curve."}, {"member": "(-1/-2)", "note": "Its own record has further notes.", "HSE06": 0.04, "HISS": 0.06, "r²SCAN": 0.0}]}, {"quantity": "the classical barrier to capturing a hole, in eV, where the level is in the gap and the curves give one under 2.5", "methods_and_checks": ["DFT, in supercells of 120 to 224 sites, with the screened hybrid HSE06, r²SCAN with 1/ε∞ of exact exchange (DD-r²SCAN), the middle-range hybrid HISS and plain r²SCAN. Each has its own band edges and its own curves, along the line between the two charges' minima. A small v is a vacancy. These missed their lab check: half of 16 in HSE06 were 0.12 to 2.3 eV where the measured activation energy is under 0.09, so a high one doesn't show that the real capture is slow."], "members": [{"member": "(+1/0)"}, {"member": "(0/-1)", "note": "Its own record has further notes. HSE06's is over 2.5. r²SCAN's rests on an extended curve."}, {"member": "(-1/-2)", "note": "Its own record has further notes. HSE06's is over 2.5."}]}]}